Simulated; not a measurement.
{"series": "added HCl (1/3 for each (1×1) cell), on H-ended (110) faces of the class: group IV", "what_changes": "the material, and with it the slab's cell and thickness", "about": "These values are gathered from the members' own records, and the series may have further members that aren't given here. A pair of members is compared in the methods that have both. The methods disagree on it if two put it in opposite orders, each by more than any stated margin, and it's otherwise too close to tell if one is within that margin. Signs are counted likewise. A percentage is null where the mean size is within the margin. Agreement between methods doesn't show that they're right.", "quantities": [{"quantity": "the mean energy of HCl(g) → HCl(surface, split or whole), in eV", "methods_and_checks": ["r²SCAN+rVV10, on the lowest structures that a search on learned potentials and DFT's relaxations found. A mean or a change counts from the starting surface. RPBE, rev-vdW-DF2 and HSE06 are single points on the r²SCAN+rVV10 structures and lattice, and of those only rev-vdW-DF2 has dispersion. The cell keeps the untreated lattice, so a modified layer can be strained. Energies have no zero-point, thermal or spin–orbit terms, and none is a barrier. Against measurements, r²SCAN+rVV10 overbound atoms on metals by a mean 12% of their bonds (28% for halogens), where RPBE erred by 5%, and its shifts of levels were off by 38%. Both missed our marks. No binding energy was checked on a semiconductor."], "members": [{"member": "Ge(110), with one H on each top Ge atom, at 1.5 per nm²", "note": "Back bonds broken in the cell: 2. Added atoms that lie beneath a neighbour: 0. Atoms other than H, N, O, S and halogens that lie over 1.2 Å from the starting places that they best match: 1 Ge (up to 3.9 Å; 1 lifted by over 1.5 Å, and at most 2.3). Still whole: 0 of the 2 HCl.", "r²SCAN+rVV10": -0.3, "RPBE": 0.08, "rev-vdW-DF2": -0.27, "HSE06": -0.07}, {"member": "Si(110), with one H on each top Si atom, at 1.6 per nm²", "note": "Back bonds broken in the cell: 3. Added atoms that lie beneath a neighbour: 0. Atoms other than H, N, O, S and halogens that lie over 1.2 Å from the starting places that they best match: 1 Si (up to 4.8 Å; 1 lifted by over 1.5 Å, and at most 2.1). Still whole: 0 of the 2 HCl. New bonds among the surface's own atoms: 1 Si–Si.", "r²SCAN+rVV10": -0.69, "RPBE": -0.28, "rev-vdW-DF2": -0.62, "HSE06": -0.48}], "agreement": {"margin": 0.03, "all methods": {"on_each_member's_sign": {"agree": 1, "disagree": 1}, "on_each_pair's_order": {"agree": 1, "disagree": 0}}, "RPBE against r²SCAN+rVV10": {"on_each_member's_sign": {"agree": 1, "disagree": 1}, "on_each_pair's_order": {"agree": 1, "disagree": 0}, "mean_difference": 0.395, "mean_absolute_difference_as_percent_of_the_mean_size": 79.8, "mean_absolute_difference_in_changes_between_members_as_percent_of_their_mean_size": 7.7}, "rev-vdW-DF2 against r²SCAN+rVV10": {"on_each_member's_sign": {"agree": 2, "disagree": 0}, "on_each_pair's_order": {"agree": 1, "disagree": 0}, "mean_difference": 0.05, "mean_absolute_difference_as_percent_of_the_mean_size": 10.1, "mean_absolute_difference_in_changes_between_members_as_percent_of_their_mean_size": 10.3}, "HSE06 against r²SCAN+rVV10": {"on_each_member's_sign": {"agree": 2, "disagree": 0}, "on_each_pair's_order": {"agree": 1, "disagree": 0}, "mean_difference": 0.22, "mean_absolute_difference_as_percent_of_the_mean_size": 44.4, "mean_absolute_difference_in_changes_between_members_as_percent_of_their_mean_size": 5.1}}}, {"quantity": "the rise of the vacuum level over the slab's inside, in eV", "methods_and_checks": ["r²SCAN+rVV10, on the lowest structures that a search on learned potentials and DFT's relaxations found. A mean or a change counts from the starting surface. RPBE, rev-vdW-DF2 and HSE06 are single points on the r²SCAN+rVV10 structures and lattice, and of those only rev-vdW-DF2 has dispersion. The cell keeps the untreated lattice, so a modified layer can be strained. Energies have no zero-point, thermal or spin–orbit terms, and none is a barrier. Against measurements, r²SCAN+rVV10 overbound atoms on metals by a mean 12% of their bonds (28% for halogens), where RPBE erred by 5%, and its shifts of levels were off by 38%. Both missed our marks. No binding energy was checked on a semiconductor. A rebuilt layer's shift of levels depends on the structure that its search ended in, which all the methods share. In 76 such layers a second search moved it by a mean 22% (0.24 eV) in r²SCAN+rVV10, and by up to 2 eV, with a change of sign. It moved 78 plain overlayers' shifts by a mean 4%, and seven of those by 0.05 to 0.5 eV."], "members": [{"member": "Ge(110), with one H on each top Ge atom, at 1.5 per nm²", "r²SCAN+rVV10": 0.44, "RPBE": 0.42, "rev-vdW-DF2": 0.42, "HSE06": 0.46}, {"member": "Si(110), with one H on each top Si atom, at 1.6 per nm²", "r²SCAN+rVV10": 0.33, "RPBE": 0.33, "rev-vdW-DF2": 0.33, "HSE06": 0.36}], "agreement": {"margin": 0.03, "all methods": {"on_each_member's_sign": {"agree": 2, "disagree": 0}, "on_each_pair's_order": {"agree": 1, "disagree": 0}}, "RPBE against r²SCAN+rVV10": {"on_each_member's_sign": {"agree": 2, "disagree": 0}, "on_each_pair's_order": {"agree": 1, "disagree": 0}, "mean_difference": -0.01, "mean_absolute_difference_as_percent_of_the_mean_size": 2.6, "mean_absolute_difference_in_changes_between_members_as_percent_of_their_mean_size": 18.2}, "rev-vdW-DF2 against r²SCAN+rVV10": {"on_each_member's_sign": {"agree": 2, "disagree": 0}, "on_each_pair's_order": {"agree": 1, "disagree": 0}, "mean_difference": -0.01, "mean_absolute_difference_as_percent_of_the_mean_size": 2.6, "mean_absolute_difference_in_changes_between_members_as_percent_of_their_mean_size": 18.2}, "HSE06 against r²SCAN+rVV10": {"on_each_member's_sign": {"agree": 2, "disagree": 0}, "on_each_pair's_order": {"agree": 1, "disagree": 0}, "mean_difference": 0.025, "mean_absolute_difference_as_percent_of_the_mean_size": 6.5, "mean_absolute_difference_in_changes_between_members_as_percent_of_their_mean_size": 9.1}}}]}